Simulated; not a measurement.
{"formula": "Pd2Ag5Ga", "space_group": "Pbam", "property": "relaxed structure and formation energy", "method": {"name": "r²SCAN", "program": "dft", "known_error": "On alloys and other crystals with few anions or none in our tests, it missed measured formation enthalpies by 0.05 eV per atom and volumes by 1.5% on average. Its competing phases and elements may have used any of our builds. Put on one zero, their energies agreed within 0.13 meV per atom in nine of ten, but about one magnetic run in fifty ended in another state."}, "notes": ["The hull is built from a list of measured and predicted phases of these elements, in the same method. Most of those were relaxed by a learned potential and then loosely by DFT, which in a few left the potential's cell as it was.", "In our tests the cohesive energies of 22 transition metals missed by 0.4 eV per atom on average, and a compound carries its elements' errors in proportion.", "The states at the Fermi level are averaged over about 0.1 eV.", "A label such as Ag1 counts that element's sites, in the structure's order.", "The formation energy is relative to fcc Pd (ferromagnetic in r²SCAN, unlike the real metal; the moments lower that metal by about 10 meV per Pd atom), fcc Ag and α-Ga.", "Our list of phases has no other structure of this formula, so none was compared."], "structure": {"cell": {"a": 5.726, "b": 11.39, "c": 4.005}, "sites": [["Pd", "4g", 0.189, 0.3943, 0], ["Ag", "2b", 0, 0, 0.5], ["Ag", "4g", 0.1967, 0.1361, 0], ["Ag", "4h", 0.0572, 0.7496, 0.5], ["Ga", "2d", 0, 0.5, 0.5]], "relaxed_in": "r²SCAN", "before_relaxation": {"source": "a guess, made by putting other elements into a known structure and scaling its cell", "space_group": "Pbam", "cell": {"a": 5.775, "b": 11.518, "c": 4.064}, "sites": [["Pd", "4g", 0.2297, 0.3805, 0], ["Ag", "2b", 0, 0, 0.5], ["Ag", "4g", 0.2262, 0.1312, 0], ["Ag", "4h", 0.0221, 0.7514, 0.5], ["Ga", "2d", 0, 0.5, 0.5]]}}, "values": {"formation_energy_eV_per_atom": -0.169, "energy_above_hull_meV_per_atom": 73, "cohesive_energy_eV_per_atom": 3.34, "band_gap_eV": 0.0, "states_at_fermi_level_per_eV_per_atom": 0.3, "unenhanced_sommerfeld_coefficient_mJ_per_K2_per_mol_of_atoms": 0.72, "density_g_per_cm3": 10.45, "volume_Å3_per_atom": 16.32, "magnetic_order": "none", "dimensions_of_bonding": 3, "is_polar": false, "nearest_neighbours_Å": {"Pd–Ga": 2.57, "Ag–Ag": 2.77}, "neighbours": {"Pd": "2 Ga at 2.57 Å and 10 Ag at 2.83 to 2.97 Å", "Ag1": "6 Ag (4 at 2.77 and 2 at 2.87 Å), 2 Ga at 2.86 Å and 4 Pd at 2.94 Å [cuboctahedron]", "Ag2": "6 Ag (4 at 2.77 and 2 at 2.80 Å), 4 Pd at 2.83 to 2.94 Å and 2 Ga at 3.07 Å [cuboctahedron]", "Ag3": "7 Ag at 2.77 to 2.87 Å, 1 Ga at 2.86 Å and 4 Pd (2 at 2.95 and 2 at 2.97 Å) [cuboctahedron]", "Ga": "4 Pd at 2.57 Å and 8 Ag (4 at 2.86 and 4 at 3.07 Å) [distorted cuboctahedron]"}, "shortest_distances_of_other_pairs_Å": {"Pd–Pd": 3.24}, "lowest_mixture_of_other_formulas": [{"formula": "Ag", "share_of_atoms": 0.625}, {"formula": "Pd2Ga", "space_group": "Pnma", "share_of_atoms": 0.375, "formation_energy_eV_per_atom": -0.645, "structure_is_from": "the Materials Project"}], "energy_above_that_mixture_meV_per_atom": 73}, "notes_on_the_results": {"notes": ["DFT reaches this structure both by itself and after a learned potential has taken the relaxation's first steps. No distortion of lower symmetry was looked for, except any that an order of spins or orbitals brings, so the crystal may be unstable against one.", "No lower state came from starting with parallel spins."]}, "run_times": {"relaxation_and_ground_state": ["The learned potential PET-MAD, first guess at the structure, which DFT may not use (16 atoms): 13 s on 4 vCPUs (Intel Xeon).", "r²SCAN single point, 3 runs (16 atoms): from 31 s to 41 s (both of those: 32 k-points, spin-polarised) on 4 vCPUs (Intel Xeon), summing to 1.8 min.", "r²SCAN single point, 3 runs (16 atoms): from 12 s to 19 s (both of those: 150 k-points, spin-polarised, light settings) on 16 vCPUs (Intel Xeon), summing to 46 s.", "r²SCAN relaxation, 2 runs (16 atoms, 5 steps): 14 s (60 k-points) and 19 s (140 k-points) on 16 vCPUs (Intel Xeon).", "r²SCAN single point with band energies (16 atoms, 180 k-points, bands at 170 k-points): 48 s on 16 vCPUs (Intel Xeon).", "Together these used 42 vCPU-minutes."]}}